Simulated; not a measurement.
{"formula": "K3CeAc2O6", "space_group": "C2/m", "property": "relaxed structure and formation energy", "method": {"name": "r²SCAN+U (U = 1 eV on Ce)", "program": "dft", "known_error": "On oxides and halides of Ce and uranium in our tests, it missed measured formation enthalpies by 0.04 eV per atom on average."}, "notes": ["A learned potential took the relaxation's first steps, and DFT finished it. No distortion of lower symmetry was looked for, except any that an order of spins or orbitals brings, so the crystal may be unstable against one.", "The values with spin–orbit coupling rest on a further run, with no atom moved and the spins started along c. All the others leave it out.", "The hull is built from a list of measured and predicted phases of these elements, in the same method. Most of those were relaxed by a learned potential and then loosely by DFT, which in a few left the potential's cell as it was.", "The energies of the metals with a U, and of O₂, F₂ and Cl₂, each have a shift that is fitted to measured formation enthalpies.", "A label such as K1 counts that element's sites, in the structure's order.", "The formation energy is relative to bcc K, Ce's fitted energy, fcc Ac and O₂'s fitted energy.", "Our list of phases has no other structure of this formula, so none was compared.", "Actinium has no stable isotope, so this crystal is radioactive.", "The electrons with a U may settle in several states, and this is the lowest that a search found in this cell. The moment on Ce is the spin alone, without the orbital moment, which opposes the spin and is usually larger.", "The formation energy isn't corrected for spin–orbit coupling.", "In our tests on UO₂, CeO₂ and CeF₃, the gap in r²SCAN+U was about 1 to 3 eV too narrow (against the measured gaps in Chen and Kaltsoyannis, J. Phys. Chem. C 126, 11426, 2022; Lukens et al., Chemical Science, 2023; and Itoh et al., Journal of Luminescence, 2009).", "r²SCAN+U can choose the wrong magnetic order, or give one to a crystal that really has none."], "caution": "Some of these results are doubtful; see the notes after them.", "values": {"formation_energy_eV_per_atom": -2.888, "energy_above_hull_meV_per_atom": 4, "band_gap_eV": 1.26, "gap_is_direct": true, "least_direct_gap_eV": 1.26, "density_g_per_cm3": 5.75, "volume_Å3_per_atom": 19.43, "magnetic_order": "ferromagnetic", "kind_of_order_is_decided_in_this_method": false, "net_moment_μB_per_formula_unit": 1.0, "band_gap_with_spin_orbit_eV": 1.22, "dimensions_of_bonding": 3, "is_polar": false, "nearest_neighbours_Å": {"Ce–O": 2.44, "Ac–O": 2.54, "K–O": 2.84}, "neighbours": {"K1": "6 O (4 at 2.87 and 2 at 2.95 Å) [KO₆ octahedron, angles 79 to 101°]", "K2": "6 O (2 at 2.84, 2 at 2.87 and 2 at 2.99 Å) [KO₆ octahedron, angles 80 to 100°]", "Ce": "6 O at 2.44 Å [CeO₆ octahedron, angles 83 to 97°]", "Ac": "6 O at 2.54 Å [AcO₆ octahedron, angles 79 to 99°]", "O1": "1 Ce at 2.44 Å, 2 Ac at 2.54 Å and 3 K (2 at 2.84 and 1 at 2.95 Å)", "O2": "1 Ce at 2.44 Å, 2 Ac at 2.54 Å and 3 K (2 at 2.87 and 1 at 2.99 Å)"}, "shortest_distances_of_other_pairs_Å": {"K–K": 3.68, "K–Ce": 3.79, "Ac–Ac": 3.79, "Ce–Ac": 3.79, "K–Ac": 3.82}, "lowest_mixture_of_other_formulas": [{"formula": "KAcO2", "space_group": "R-3m", "share_of_atoms": 0.667, "formation_energy_eV_per_atom": -2.849, "structure_is_by_analogy": true}, {"formula": "KCeO2", "space_group": "R-3m", "share_of_atoms": 0.333, "formation_energy_eV_per_atom": -2.978, "structure_is_by_analogy": true}], "energy_above_that_mixture_meV_per_atom": 4}, "structure": {"cell": {"a": 6.561, "b": 11.37, "c": 6.62, "beta": 109.24}, "sites": [["K", "2a", 0, 0, 0], ["K", "4g", 0, 0.3383, 0], ["Ce", "2d", 0, 0.5, 0.5], ["Ac", "4h", 0, 0.1669, 0.5], ["O", "4i", 0.2426, 0, 0.695], ["O", "8j", 0.2262, 0.339, 0.696]], "relaxed_in": "r²SCAN+U (U = 1 eV on Ce)", "before_relaxation": {"source": "a calculated one from the Alexandria database", "space_group": "C2/m", "cell": {"a": 6.579, "b": 11.403, "c": 6.717, "beta": 108.95}, "sites": [["K", "2a", 0, 0, 0], ["K", "4g", 0, 0.3393, 0], ["Ce", "2d", 0, 0.5, 0.5], ["Ac", "4h", 0, 0.1669, 0.5], ["O", "4i", 0.2439, 0, 0.691], ["O", "8j", 0.2232, 0.3405, 0.6916]]}}, "notes_on_the_results": {"notes": ["The lowest orders that were compared lie within 1 meV per magnetic atom of each other, so in this method the crystal would order only below about 10 K, if at all, unless other pairs of spins couple more strongly.", "Through its 6 O, Ce shares edges with 6 Ac. Through its 6 O, Ac shares edges with 3 Ce and 3 Ac. That count leaves out K.", "The magnetic order is undecided, since the lowest states are too close to rank with confidence.", "Occupations of the f shells' natural orbitals, out of 1 for each spin, with U = 1 eV on Ce: Ce, majority 0.98, 0.05, 0.03 × 2, 0.01 × 3 and minority 0.03, 0.02 × 2, 0.01 × 3, 0.00.", "The band gap is direct, at Γ. Both edges of the gap belong to the majority spin."]}, "run_times": {"relaxation_and_ground_state": ["The learned potential PET-MAD, first guess at the structure, which DFT may not use (12 atoms): 7 s on 4 vCPUs (AMD EPYC).", "r²SCAN+U single point, 11 runs: from 19 s (12 atoms, 36 k-points, light settings) to 46 s (24 atoms, 20 k-points, spin-polarised, light settings) on 4 vCPUs (Intel Xeon), summing to 6.4 min.", "r²SCAN+U single point, 4 runs (spin-polarised): from 12 s (24 atoms, 24 k-points, light settings) to 40 s (24 atoms, 96 k-points) on 16 vCPUs, summing to 1.7 min.", "r²SCAN+U search for the lowest filling of the orbitals, 2 runs (12 atoms, 18 k-points, spin-polarised, light settings): 20 to 23 s each on 4 vCPUs (Intel Xeon).", "r²SCAN+U relaxation (12 atoms, 36 k-points, spin-polarised, 7 steps): 65 s on 16 vCPUs (Intel Xeon).", "r²SCAN+U single point with band energies, 2 runs (12 atoms, 192 k-points, spin-polarised): 33 s (bands at 11 k-points) and 57 s (bands at 97 k-points) on 16 vCPUs (Intel Xeon).", "r²SCAN+U single point with band energies (12 atoms, 3×3×3 k-mesh, bands at 12 k-points, spin-polarised): 41 s on 4 vCPUs (Intel Xeon).", "r²SCAN+U+SOC single point with band energies (12 atoms, 3×3×3 k-mesh, bands at 12 k-points): 72 s on 16 vCPUs (Intel Xeon).", "Together these used 2.0 vCPU-hours."]}}